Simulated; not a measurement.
{"material": "amorphous SiO₂/largely crystalline HfO₂ with an oxide layer of 75% Dy and 25% Zr", "family": "dipole layers between amorphous silica and largely crystalline hafnia", "design": {"dopant": "Dy", "codopant": "Zr", "share": 25}, "added_cations_1e14_per_cm2": {"Dy": 5.44, "Zr": 1.81}, "method": "Learned potentials made this structure. NEP89 quenched the two films, and PET-MAD relaxed them, and then, with every mass set to 25 u, melted the middle of the stack at 5000 K, held it at 3200 K for 4.5 ps, cooled it to 1400 K in 9 ps and then to 100 K, and relaxed it. r²SCAN in our DFT code at 500 eV (PAW, Γ point, dipole correction) then relaxed it for up to 12 steps, towards 0.12 eV/Å. Atoms tagged 0 stayed where the potentials put them, and those tagged 2 moved as one body. The undoped stacks' and crystalline oxides' values were calculated beforehand in our DFT code, with the same PAW files. A threshold shift is the vacuum step of a blank, which is the same stack with a layer of HfO₂, less this stack's. The learned potential is poor for open 4f shells, so it melted Y in place of Dy, and only the DFT relaxation tells the two apart. There Dy is trivalent, with its 4f electrons held in the core, so their levels are left out of the gap.", "check_against_measurements": "This method missed its check: for six elements, differences between mean shifts were 0.32 V off, where 0.25 was allowed and predicting no change gives 0.44. That supports a large change's direction, and not its size. The other quantities are unchecked. Measured with Dy alone, in other stacks: about −0.25 V from a 1 nm cap, of which an unknown share reached the interface (Van Elshocht et al., Journal of Vacuum Science and Technology B 27, 209, 2009). No measured shift was compared for Zr.", "limits": "There is no silicon channel, gate metal or fixed charge, and the layer was put at the interface by hand. The potentials have no explicit long-range electrostatics. PET-MAD's energies favour large dipoles more than r²SCAN's do, so it probably exaggerates differences between layers. The slab's free faces can set its gap. The melt's height is fixed by an assumed volume for each oxide, which the added thickness mostly repeats.", "note": "This is one small glass. Its step scatters from glass to glass by 0.6 to 1.2 V, depending on the layer, so only the mean of many is a prediction. A state's shares are as our DFT code divides it among the atoms, and another division would give other shares.", "caution": "Some of these results are doubtful; see the notes after them.", "zero_of_the_shifts": "The blank only adds HfO₂ to HfO₂, which should shift nothing, yet its vacuum step lies 0.26 ± 0.05 V from that of the stack with no layer, for an unknown cause. So the zero of these shifts is unsure by about that much, and those from the blank were mostly more negative than the measured ones.", "threshold_shift_of_all_cells_V": {"mean": -0.361, "standard_error": 0.074, "cells": 127, "mean_from_the_stack_with_no_layer": -0.1}, "r2SCAN": {"vacuum_step_hafnia_less_silica_eV": -1.832, "slab_gap_eV": 4.066, "highest_filled_state_shares": {"O": 0.95, "Si": 0.03, "Hf": 0.0, "Dy": 0.02, "Zr": 0.0}, "lowest_empty_state_shares": {"O": 0.4, "Si": 0.0, "Hf": 0.59, "Dy": 0.0, "Zr": 0.01}, "threshold_shift_V": 0.805, "largest_force_left_eV_per_angstrom": 0.078, "dopants": {"Dy": {"effective_coordination_number": 5.56, "oxygen_bond_angstrom": 2.284, "share_of_its_oxygens_on_Si": 0.27, "share_of_its_oxygens_on_Hf": 0.73}, "Zr": {"effective_coordination_number": 6.25, "oxygen_bond_angstrom": 2.147, "share_of_its_oxygens_on_Si": 0.0, "share_of_its_oxygens_on_Hf": 1.0}}, "Si_O_Si_bridges": 45, "oxygens_on_one_Si": 6, "O_O_bonds": 0}, "structure_from_the_learned_potentials": {"cell_angstrom": [10.5, 10.5, 29.0], "elements": "O Si O Si O O O O O O Si O Si O O O O Si O Si O O O Si O O Si O O O O Si Si Si O O Si O Si O O O O O O O Si Si Si O Si O Si Si O Si O O O O Si O Si Si O O O O O O Si O O Hf O O O O O O O Hf O O Hf O O Hf Hf Hf Hf O O O O O Hf O O O O O Hf O Hf Hf Hf O Hf O Hf Hf O O O Hf O Hf Hf O O O O Hf O O O O O O Hf O O Hf O O Hf O O Hf Hf O O O Dy O O Dy O O Dy O O O Dy O O Zr O Dy O Zr O Dy O", "tags": "100011000101101101011011100110011111000111001110001001111000010000000100112112122211122211122211212112212121122112112112212212222112221121122211111111111111111111111", "positions_angstrom": [[1.041, 3.654, 9.993], [8.499, 0.38, 6.545], [6.005, 5.307, 8.137], [9.253, 5.872, 7.08], [6.605, 9.66, 11.788], [6.863, 3.803, 10.181], [2.183, 1.842, 8.325], [8.112, 10.235, 7.988], [0.698, 2.908, 6.405], [6.338, 8.917, 9.266], [9.8, 2.844, 7.252], [9.325, 5.142, 10.244], [0.993, 2.103, 9.44], [5.594, 0.103, 7.518], [5.248, 4.339, 12.219], [8.812, 0.503, 11.416], [1.512, 9.627, 7.994], [6.554, 8.323, 10.721], [10.091, 1.973, 8.588], [9.143, 6.726, 9.974], [4.308, 4.015, 9.842], [7.318, 10.379, 5.532], [6.635, 0.937, 9.904], [3.826, 4.427, 11.372], [5.289, 7.421, 11.025], [7.854, 5.862, 6.247], [1.434, 7.113, 6.23], [1.04, 7.491, 13.396], [2.913, 8.257, 9.955], [1.994, 0.681, 5.965], [9.397, 4.352, 7.618], [0.037, 6.752, 12.417], [10.127, 1.374, 11.887], [10.416, 4.225, 11.031], [0.482, 5.199, 12.208], [3.245, 9.834, 14.675], [5.011, 2.874, 6.33], [5.503, 6.865, 6.029], [4.252, 7.87, 6.037], [7.829, 7.352, 10.698], [3.573, 8.302, 12.613], [0.82, 1.142, 10.75], [9.069, 6.907, 8.343], [4.816, 9.271, 5.321], [10.313, 7.402, 10.928], [3.223, 5.955, 11.267], [6.684, 3.718, 11.814], [2.5, 8.381, 8.386], [2.096, 2.129, 6.721], [8.59, 2.023, 6.522], [3.674, 7.503, 11.21], [5.71, 4.23, 5.748], [5.738, 3.947, 9.013], [7.72, 6.004, 13.68], [7.658, 4.704, 12.681], [7.228, 0.731, 11.409], [2.853, 3.59, 12.32], [1.685, 7.072, 7.85], [0.053, 6.23, 6.112], [9.991, 10.393, 6.238], [1.025, 9.971, 6.464], [6.81, 2.107, 12.18], [6.66, 10.376, 8.7], [6.28, 5.552, 6.536], [3.852, 8.416, 7.504], [5.303, 1.534, 5.448], [3.381, 3.003, 6.296], [5.571, 2.79, 7.874], [1.128, 8.597, 5.635], [4.533, 3.974, 16.083], [5.718, 0.02, 5.895], [2.946, 6.941, 5.544], [2.911, 9.829, 18.01], [2.85, 0.662, 16.144], [6.474, 9.039, 21.859], [4.791, 10.277, 19.962], [1.336, 7.528, 19.251], [6.471, 3.793, 21.86], [8.263, 2.511, 16.169], [8.224, 3.466, 23.671], [8.224, 8.718, 23.672], [4.722, 4.907, 22.154], [6.341, 2.402, 17.828], [4.756, 8.115, 15.933], [9.881, 1.083, 19.571], [9.972, 9.041, 21.855], [1.23, 1.024, 23.619], [8.222, 10.156, 22.145], [2.646, 7.858, 14.511], [6.844, 0.948, 16.238], [9.916, 6.312, 19.427], [9.976, 1.066, 21.664], [4.724, 1.024, 23.618], [2.97, 3.794, 21.861], [1.018, 10.344, 16.308], [9.729, 7.612, 17.603], [4.724, 10.154, 22.146], [8.17, 10.374, 20.021], [1.221, 3.464, 23.679], [6.404, 4.994, 17.892], [8.454, 10.238, 16.395], [6.473, 6.317, 21.669], [2.972, 7.57, 23.25], [8.27, 7.592, 19.751], [2.972, 2.318, 23.246], [4.662, 3.708, 18.127], [9.973, 2.32, 23.247], [1.852, 2.288, 15.529], [1.044, 8.829, 17.687], [1.218, 8.718, 23.673], [1.223, 4.905, 22.153], [8.263, 9.024, 18.263], [6.664, 7.697, 17.775], [2.975, 1.071, 21.658], [2.912, 2.188, 17.958], [2.921, 6.259, 19.573], [4.718, 3.464, 23.674], [6.503, 6.389, 19.432], [3.162, 0.924, 19.52], [9.976, 3.79, 21.86], [8.216, 1.028, 23.616], [1.112, 5.085, 20.005], [1.229, 6.277, 23.622], [1.222, 10.157, 22.145], [0.978, 4.8, 15.532], [2.977, 6.32, 21.666], [2.971, 9.045, 21.864], [9.972, 6.316, 21.669], [8.225, 6.276, 23.624], [3.029, 5.01, 18.042], [6.417, 1.223, 19.58], [6.471, 1.067, 21.66], [4.724, 8.714, 23.672], [6.474, 7.568, 23.251], [10.214, 2.324, 18.007], [8.2, 5.095, 19.903], [9.973, 7.573, 23.248], [4.784, 5.1, 19.986], [4.47, 7.511, 19.087], [6.471, 2.319, 23.244], [8.225, 4.906, 22.151], [4.723, 6.274, 23.628], [10.067, 9.937, 18.496], [1.278, 0.424, 20.052], [5.582, 6.0, 15.778], [6.464, 0.354, 14.436], [3.623, 6.138, 14.574], [2.792, 4.098, 14.445], [4.808, 0.43, 16.641], [10.408, 1.072, 13.417], [10.041, 6.308, 15.777], [7.878, 5.569, 15.254], [6.472, 7.042, 13.771], [6.6, 10.272, 18.096], [10.076, 1.232, 15.518], [9.686, 2.948, 11.686], [8.177, 2.372, 19.584], [4.936, 9.024, 17.737], [9.171, 6.741, 13.374], [5.415, 9.143, 13.888], [1.461, 7.622, 16.15], [8.223, 3.563, 17.944], [4.697, 2.343, 19.754], [1.282, 3.765, 17.429], [9.772, 5.018, 17.756]]}, "structure_after_r2SCAN": {"cell_angstrom": [10.5, 10.5, 29.0], "elements": "O Si O Si O O O O O O Si O Si O O O O Si O Si O O O Si O O Si O O O O Si Si Si O O Si O Si O O O O O O O Si Si Si O Si O Si Si O Si O O O O Si O Si Si O O O O O O Si O O Hf O O O O O O O Hf O O Hf O O Hf Hf Hf Hf O O O O O Hf O O O O O Hf O Hf Hf Hf O Hf O Hf Hf O O O Hf O Hf Hf O O O O Hf O O O O O O Hf O O Hf O O Hf O O Hf Hf O O O Dy O O Dy O O Dy O O O Dy O O Zr O Dy O Zr O Dy O", "tags": "100011000101101101011011100110011111000111001110001001111000010000000100112112122211122211122211212112212121122112112112212212222112221121122211111111111111111111111", "positions_angstrom": [[1.046, 3.624, 9.961], [8.499, 0.38, 6.545], [6.005, 5.307, 8.137], [9.253, 5.872, 7.08], [6.593, 9.56, 11.718], [6.863, 3.761, 10.16], [2.183, 1.842, 8.325], [8.112, 10.235, 7.988], [0.698, 2.908, 6.405], [6.368, 8.881, 9.2], [9.8, 2.844, 7.252], [9.326, 5.101, 10.235], [0.997, 2.076, 9.42], [5.594, 0.103, 7.518], [5.216, 4.247, 12.181], [8.788, 0.433, 11.371], [1.512, 9.627, 7.994], [6.569, 8.247, 10.632], [10.091, 1.973, 8.588], [9.175, 6.686, 9.96], [4.298, 3.979, 9.783], [7.318, 10.379, 5.532], [6.593, 0.902, 9.922], [3.807, 4.34, 11.299], [5.32, 7.298, 10.879], [7.854, 5.862, 6.247], [1.434, 7.113, 6.23], [1.071, 7.337, 13.421], [2.922, 8.219, 9.942], [1.994, 0.681, 5.965], [9.397, 4.352, 7.618], [0.092, 6.674, 12.36], [10.129, 1.284, 11.8], [10.414, 4.159, 10.998], [0.508, 5.115, 12.17], [3.355, 9.673, 14.475], [5.011, 2.874, 6.33], [5.503, 6.865, 6.029], [4.252, 7.87, 6.037], [7.869, 7.316, 10.681], [3.64, 8.134, 12.531], [0.825, 1.066, 10.681], [9.069, 6.907, 8.343], [4.816, 9.271, 5.321], [10.379, 7.344, 10.885], [3.206, 5.863, 11.19], [6.666, 3.644, 11.78], [2.5, 8.381, 8.386], [2.096, 2.129, 6.721], [8.59, 2.023, 6.522], [3.713, 7.387, 11.112], [5.71, 4.23, 5.748], [5.738, 3.947, 9.013], [7.774, 5.913, 13.591], [7.667, 4.622, 12.604], [7.204, 0.656, 11.414], [2.835, 3.438, 12.168], [1.685, 7.072, 7.85], [0.053, 6.23, 6.112], [9.991, 10.393, 6.238], [1.025, 9.971, 6.464], [6.806, 2.051, 12.167], [6.66, 10.376, 8.7], [6.28, 5.552, 6.536], [3.852, 8.416, 7.504], [5.303, 1.534, 5.448], [3.381, 3.003, 6.296], [5.571, 2.79, 7.874], [1.128, 8.597, 5.635], [4.681, 3.704, 15.842], [5.718, 0.02, 5.895], [2.946, 6.941, 5.544], [3.032, 9.599, 17.777], [2.941, 0.454, 15.927], [6.589, 8.731, 21.552], [4.912, 9.994, 19.654], [1.431, 7.28, 19.06], [6.587, 3.484, 21.554], [8.365, 2.309, 15.925], [8.34, 3.158, 23.365], [8.339, 8.41, 23.366], [4.837, 4.599, 21.847], [6.454, 2.175, 17.582], [4.736, 7.902, 15.742], [9.985, 0.827, 19.28], [10.088, 8.732, 21.549], [1.346, 0.716, 23.312], [8.338, 9.847, 21.839], [2.79, 7.649, 14.429], [6.952, 0.76, 15.971], [10.025, 6.06, 19.137], [10.091, 0.758, 21.358], [4.84, 0.716, 23.312], [3.086, 3.486, 21.554], [1.143, 10.082, 16.077], [9.857, 7.382, 17.355], [4.84, 9.846, 21.84], [8.281, 10.093, 19.731], [1.336, 3.156, 23.372], [6.508, 4.756, 17.638], [8.539, 10.025, 16.103], [6.588, 6.009, 21.363], [3.088, 7.262, 22.944], [8.36, 7.32, 19.453], [3.088, 2.009, 22.939], [4.767, 3.442, 17.88], [10.089, 2.012, 22.94], [1.932, 2.08, 15.36], [1.169, 8.615, 17.508], [1.334, 8.409, 23.366], [1.338, 4.597, 21.847], [8.358, 8.763, 17.962], [6.734, 7.452, 17.478], [3.091, 0.762, 21.352], [3.014, 1.984, 17.749], [3.036, 6.01, 19.279], [4.834, 3.156, 23.368], [6.598, 6.136, 19.15], [3.278, 0.666, 19.25], [10.092, 3.481, 21.553], [8.331, 0.719, 23.31], [1.243, 4.777, 19.668], [1.344, 5.969, 23.316], [1.337, 9.848, 21.839], [1.115, 4.59, 15.342], [3.093, 6.012, 21.36], [3.087, 8.737, 21.557], [10.088, 6.008, 21.362], [8.34, 5.968, 23.318], [3.186, 4.813, 17.721], [6.544, 0.964, 19.296], [6.587, 0.759, 21.354], [4.84, 8.406, 23.366], [6.589, 7.26, 22.944], [10.322, 2.087, 17.742], [8.316, 4.814, 19.615], [10.089, 7.264, 22.942], [4.88, 4.812, 19.701], [4.602, 7.252, 18.859], [6.586, 2.011, 22.937], [8.34, 4.598, 21.845], [4.839, 5.966, 23.322], [10.128, 9.725, 18.169], [1.384, 0.106, 19.736], [5.652, 5.816, 15.629], [6.532, 0.24, 14.173], [3.718, 5.912, 14.408], [2.921, 3.866, 14.293], [4.916, 0.207, 16.419], [10.48, 0.918, 13.294], [10.205, 6.122, 15.523], [7.963, 5.44, 15.138], [6.518, 6.931, 13.682], [6.726, 10.03, 17.813], [10.188, 1.029, 15.374], [9.699, 2.866, 11.644], [8.29, 2.103, 19.312], [5.043, 8.818, 17.53], [9.202, 6.665, 13.271], [5.458, 8.997, 13.744], [1.642, 7.349, 16.066], [8.325, 3.347, 17.694], [4.826, 2.063, 19.51], [1.388, 3.573, 17.23], [9.885, 4.794, 17.486]]}, "notes_on_the_results": {"known_limit": "Where our DFT code holds a lanthanide's 4f shell in the core, it uses pslibrary's PAW files with an added f projector. That projector was set by agreement with VASP, so a repeat in VASP isn't wholly independent. "}, "run_times": ["melt and quench of 2 cells with the learned potential PET-MAD, 64 runs (165 atoms): 3,005 to 5,240 s each on 4 vCPUs (AMD EPYC).", "r²SCAN relaxation in our DFT code, 128 runs (165 atoms): 149 to 958 s each on 16 vCPUs (AMD EPYC, Intel Xeon).", "HSE06 single point in our DFT code, 4 runs (165 atoms): 611 to 1,019 s each on 16 vCPUs (AMD EPYC, Intel Xeon)."]}